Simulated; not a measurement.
{"formula": "MgGa2Te4", "space_group": "I-4", "property": "lattice thermal conductivity", "of": {"temperature_K": 600}, "method": {"name": "the phonons' Boltzmann equation with three-phonon, four-phonon and isotope scattering, and wave-like tunnelling between branches, on forces from r²SCAN+rVV10", "program": "The DFT code, phono3py 4.13 and FourPhonon 1.3, with our own scripts for the force constants", "known_error": "In our test of r²SCAN near 300 K on 44 crystals that are bonded in three dimensions, it lay typically 13% above single crystals' measured values and 50% above polycrystals', and one in ten was off by a factor of 2."}, "notes": ["The crystal is taken as perfectly ordered, and any mixing of its elements on one kind of site, as in a solid solution, would usually lower the conductivity, and greatly if their masses differ widely.", "The conductivity is a mean over directions, for the perfect lattice as it is at 0 K, whether or not that survives to this temperature.", "The force constants were fitted to the forces in 206 randomly displaced supercells, with Born charges found by perturbation theory with r²SCAN.", "The strongest bonds set the cubic forces' share, which says little of a loosely held atom.", "The carriers' medians are weighted by the heat that each mode carries, and that of the free path needn't be the product of the other two. These medians follow whichever modes still carry the heat, so more scattering can raise them.", "Branches are counted from the lowest at each wavevector.", "The phonons' mesh has 1,694 wavevectors, and a listed mode's share of the heat is that of all its equivalent wavevectors together. The modes nearest Γ also stand for the longer waves that the mesh misses, so their shares, and those of the lowest frequencies, depend on the mesh. The four-phonon rates are sampled at random, so the lifetime and share of a mode that is scattered mostly that way can be far off.", "Tunnelling between branches is in the conductivity, and is left out of the shares of the heat and of the medians.", "An element's sites are numbered in the order in which the structure lists them.", "Wavevectors q are in the reciprocal axes of the conventional cell.", "The values leave out spin–orbit coupling.", "The remaining notes are on the crystal's structure and ground state.", "The gap in r²SCAN+rVV10 is typically 20 to 30% too narrow, by our tests.", "With spin–orbit coupling a gap in r²SCAN+rVV10 is usually too narrow, so it needn't be nearer the real one than the gap without."], "values": {"conductivity_W_per_m_K": 2.0, "conductivity_by_axis_W_per_m_K": {"a": 1.8, "b": 1.8, "c": 2.4}, "isotopically_pure_conductivity_W_per_m_K": 2.0, "conductivity_in_100_nm_grains_W_per_m_K": 1.4, "conductivity_by_axis_within_one_100_nm_grain_W_per_m_K": {"a": 1.2, "b": 1.2, "c": 1.7}, "frequency_below_which_heat_is_carried_in_100_nm_grains_cm-1": {"50%": 36, "90%": 74}, "percent_of_heat_by_the_lowest_three_branches_in_100_nm_grains": 74, "lattice_thermal_diffusivity_mm2_per_s": 1.5, "isochoric_heat_capacity_MJ_per_m3_K": 1.28, "heat_carriers": {"median_free_path_nm": 38, "median_speed_km_per_s": 1.7, "median_lifetime_ps": 19, "percent_of_heat_capacity_that_carries_half_the_heat": 1.3}, "frequency_below_which_heat_is_carried_cm-1": {"50%": 30, "90%": 69}, "percent_of_heat_by_frequency_cm-1": {"0 to 10": 6, "10 to 20": 19, "20 to 30": 25, "30 to 40": 21, "40 to 50": 9, "50 to 60": 5, "60 to 70": 5, "70 to 80": 5, "over 80": 4}, "percent_of_heat_by_branch": {"1": 33, "2": 27, "3": 22, "4": 2, "5": 2, "6": 3, "7 to 21": 11}, "modes_that_carry_the_most_heat": [{"branch": 3, "at": "q = (1/11, 0, 1/7)", "equivalent_wavevectors": 8, "frequency_cm-1": 22, "speed_km_per_s": 3.3, "lifetime_ps": 33, "percent_of_heat": 2.7}, {"branch": 3, "at": "q = (1/11, 0, 0)", "equivalent_wavevectors": 4, "frequency_cm-1": 15, "speed_km_per_s": 2.9, "lifetime_ps": 66, "percent_of_heat": 2.6}, {"branch": 1, "at": "q = (1/11, 0, 0)", "equivalent_wavevectors": 4, "frequency_cm-1": 9, "speed_km_per_s": 1.9, "lifetime_ps": 140, "percent_of_heat": 2.4}, {"branch": 1, "at": "q = (1/11, 0, 1/7)", "equivalent_wavevectors": 8, "frequency_cm-1": 9, "speed_km_per_s": 1.5, "lifetime_ps": 130, "percent_of_heat": 2.0}, {"branch": 2, "at": "q = (1/11, 0, 0)", "equivalent_wavevectors": 4, "frequency_cm-1": 11, "speed_km_per_s": 2.2, "lifetime_ps": 88, "percent_of_heat": 2.0}, {"branch": 2, "at": "q = (1/11, 0, 1/7)", "equivalent_wavevectors": 8, "frequency_cm-1": 14, "speed_km_per_s": 2.1, "lifetime_ps": 54, "percent_of_heat": 1.9}, {"branch": 1, "at": "q = (1/11, 1/11, 1/7)", "equivalent_wavevectors": 8, "frequency_cm-1": 13, "speed_km_per_s": 1.9, "lifetime_ps": 67, "percent_of_heat": 1.7}, {"branch": 3, "at": "q = (0, 0, 1/7)", "equivalent_wavevectors": 2, "frequency_cm-1": 12, "speed_km_per_s": 3.1, "lifetime_ps": 95, "percent_of_heat": 1.6}], "heat_capacity_weighted_anharmonic_linewidth_percent_of_frequency": 2.3, "cubic_forces_at_classical_thermal_displacements_percent_of_harmonic": 27, "four_phonon_percent_of_heat_carrying_phonons_scattering": 15, "tunnelling_percent_of_conductivity": 4}, "structure": {"cell": {"a": 6.17, "c": 11.737}, "sites": [["Mg", "2a", 0, 0, 0], ["Ga", "2b", 0, 0, 0.5], ["Ga", "2c", 0, 0.5, 0.25], ["Te", "8g", 0.2274, 0.2487, 0.6369]], "relaxed_in": "r²SCAN+rVV10", "starting_structure": "a calculated one, made by putting other elements into a structure from the Materials Project or the Crystallography Open Database and relaxing it with the learned potential PET-OMat"}, "ground_state": {"method": "r²SCAN+rVV10", "program": "dft", "energy_above_hull_meV_per_atom": 0, "magnetic_order": "none"}, "notes_on_the_results": {"notes": ["The conductivity would be 19% higher without four-phonon scattering, and 1% lower in the relaxation-time approximation.", "Our own correction for the longest sound waves, which phono3py's mesh samples poorly, gives 9% of the conductivity.", "The grains' walls are taken to scatter every phonon. The conductivity in grains includes 0.08 W/(m K) of tunnelling, which was calculated again with the walls' scattering added to the modes' widths. The values by axis within one grain include tunnelling.", "Tunnelling isn't calculated again for the mean values without four-phonon scattering and with one isotope of each element, but is held at 0.07 W/(m K).", "By the fitted force constants, the lowest optical mode at Γ is 58 cm⁻¹, moving the atoms mostly perpendicular to c, with 82% of its kinetic energy on Te and 12% on Ga; and the lowest mode of the waves that double the cell, at q = (1/2, 1/2, 0), is 34 cm⁻¹, with 72% of its kinetic energy on Te and 24% on Ga (15% on Ga2). Under 40 cm⁻¹ the fit can be off by tens of cm⁻¹, and can hide a weak instability. A mode can be low because its atoms are heavy, so these shares needn't show which atom is held most loosely.", "A separate calculation of its harmonic spectrum, by frozen waves, found no imaginary mode at its own wavevectors."]}, "run_times": {"this_property": ["Drawing of randomly displaced supercells: 2 s on 4 vCPUs (Intel Xeon).", "r²SCAN+rVV10 single point, 70 runs: from 6 s (35 atoms, 6 k-points) to 41 s (35 atoms, 16 k-points) on 16 vCPUs, summing to 14 min.", "r²SCAN+rVV10 single point, 140 runs: from 10 s (21 atoms, 9 k-points) to 2.2 min (28 atoms, 12 k-points) on 4 vCPUs, summing to 67 min.", "r²SCAN DFPT permittivity and Born charges with their ground state (7 atoms, 75 k-points, further k-points of its own for the field's response): 35 s on 4 vCPUs (AMD EPYC 9R45).", "phono3py and FourPhonon, phonon Boltzmann transport with three-phonon scattering and randomly sampled four-phonon processes, after a fit of force constants to given forces (7 atoms, 1,694 three-phonon q-points): 4.4 min on 16 vCPUs (Intel Xeon).", "Together these used 9.4 vCPU-hours."]}}